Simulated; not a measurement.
{"formula": "CaNi", "space_group": "Cmcm", "property": "plasma frequency and Fermi velocity", "method": {"name": "r²SCAN", "program": "The DFT code and BoltzTraP2 26.3.1", "known_error": "In our tests on 28 metals, its plasma frequencies missed the measured ones by 13% in the median and were mostly too high, most of all in the magnets Fe and FeSn, at 1.7 and 2.6 times the measured."}, "notes": ["BoltzTraP2 interpolated the bands from 980 irreducible k-points. The sums over the Fermi surface are at 300 K, without spin–orbit coupling. The plasma frequency is Drude's, unscreened. All electrons are taken to have one mean free path λ, which isn't calculated. Correlations that make electrons heavier are left out."], "values": {"plasma_frequency_eV": 3.35, "rms_fermi_velocity_1e5_m_per_s": 4.47, "resistivity_times_mean_free_path_1e-16_ohm_m2": 20.3, "lowest_plasma_frequency_eV": 2.61, "highest_plasma_frequency_eV": 4.08, "resistivity_times_mean_free_path_along_best_axis_1e-16_ohm_m2": 12.4, "resistivity_times_mean_free_path_along_worst_axis_1e-16_ohm_m2": 39.7}, "structure": {"cell": {"a": 4.244, "b": 10.158, "c": 4.053}, "sites": [["Ca", "4c", 0, 0.1436, 0.25], ["Ni", "4c", 0, 0.4542, 0.25]], "relaxed_in": "r²SCAN", "starting_structure": "a calculated one from the Open Quantum Materials Database"}, "ground_state": {"method": "r²SCAN", "program": "dft", "energy_above_hull_meV_per_atom": 47, "magnetic_order": "none"}, "notes_on_the_results": {"notes": ["The plasma frequency is 4.08 eV along c, 3.19 along b and 2.61 along a, with a root mean square of 3.35. On their own k-mesh, these sums have 0.47 states per eV and atom at the Fermi level.", "The resistivity times λ is 12.4 × 10⁻¹⁶ Ω m² along c, 23.6 along b and 39.7 along a, with a harmonic mean of 20.3.", "The remaining notes are on the crystal's structure and ground state.", "The crystal lies 47 meV per atom above another structure of this formula, one from Alexandria in space group R-3m."]}, "run_times": {"this_property": ["r²SCAN single point with band energies, 4 runs (4 atoms, 504 k-points): from 13 s (bands at 161 k-points) to 33 s (bands at 320 k-points) on 4 vCPUs (Intel Xeon), summing to 78 s.", "r²SCAN single point with band energies (4 atoms, 504 k-points, bands at 980 k-points): 9 s on 16 vCPUs (Intel Xeon).", "BoltzTraP2, band interpolation and Boltzmann transport, 3 runs (4 atoms, 4 bands): from 4 s (161 irreducible k-points) to 9 s (980 irreducible k-points) on 4 vCPUs (AMD EPYC), summing to 18 s.", "Together these used 8.8 vCPU-minutes."]}}